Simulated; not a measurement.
{"conductor": "TiC (rock salt)", "boundary": "Σ59 (7-13)[11-2] symmetric tilt boundary", "disorientation_deg": 46.0, "series": ["The resistance of grain boundaries in TiC (rock salt): symmetric tilt about [11-2]", "The resistance of the Σ59 (7-13)[11-2] symmetric tilt boundary in cubic conductors"], "method": "Landauer transmission at zero bias between two semi-infinite perfect crystals, from plane-wave PAW DFT in our DFT code, in r²SCAN, PBEsol and LAK (the meta-GGA of Lebeda, Aschebrock and Kümmel), all on one structure. The junction's potential comes from a slab of 243 atoms, with about 25 Å or more of each crystal, k-points that span 57 Å or more, Fermi–Dirac occupations at 300 K and no search for lower electronic states. Each crystal's potential comes from a bulk run of its own. The plane waves fade out smoothly around 390 eV in r²SCAN, 390 eV in PBEsol and 570 eV in LAK. The conductance per area, G, is averaged over the electrons' energies at 300 K, with the atoms at rest, and is summed over 2,194 inequivalent k-points in r²SCAN, which the program refined. With G₁ and G₂ the perfect crystals' ballistic conductances, the specific resistance is 1/G − (1/G₁ + 1/G₂)/2, a formula that takes the arriving electrons' directions to be randomised. 1 fΩ m² is 10⁻¹⁵ Ω m². In r²SCAN, PBEsol and LAK we left out the program's second self-consistent run, at 300 K and on refined k-points.", "structure_found_by": "The clean boundary is flat, ordered and at 0 K. 1,345 trials on interatomic potentials, ranked by the learned potential PET-MAD, proposed its forms, at the crystal's own composition. r²SCAN relaxed the best in a periodic bicrystal, whose boundaries are about 12 Å apart, and this is the lowest that ended soundly, or the simplest that ties with it. It was then set between two perfect crystals at r²SCAN's lattice, which were held at the offset of that bicrystal's grains, and r²SCAN relaxed the 19 Å between them again, in a slab with about 7 Å or more of each.", "tests": "On 15 ordered grain boundaries in 11 conductors, 25 Å of each crystal in the slab changed the resistance by at most 0.5%. Relaxing a region about 10 Å thicker around each of those boundaries changed its resistance by at most 2%. As a second code, SIESTA with TBtrans repeated 200 of our smaller ordered boundaries in PBEsol, on the same structures and by the same formula. Of those, 95 had a guest, and 183 were drawn at random. It gave no result on 2 more. Our DFT code's whole resistance differed from SIESTA's by a median 1.3%, and by at most 20%.", "lab_check": "We found no usable measurement of the resistance of a boundary or fault in such a compound. On elemental metals' clean boundaries this method missed its lab check, as in earlier studies, since real polycrystals resisted up to several times as much.", "results": {"r²SCAN": {"specific_resistance_fOhm_m2": 24.5, "conductance_per_fOhm_m2": 0.03623, "perfect_crystal's_ballistic_conductance_per_fOhm_m2": 0.319, "percent_of_channels_reflected": 88.7, "program's_estimate_of_the_k_sum's_error_in_the_conductance_percent": 0.9}, "PBEsol": {"specific_resistance_fOhm_m2": 21.4, "conductance_per_fOhm_m2": 0.0407, "perfect_crystal's_ballistic_conductance_per_fOhm_m2": 0.318, "percent_of_channels_reflected": 87.2, "program's_estimate_of_the_k_sum's_error_in_the_conductance_percent": 0.9}, "LAK": {"specific_resistance_fOhm_m2": 25.2, "conductance_per_fOhm_m2": 0.03529, "perfect_crystal's_ballistic_conductance_per_fOhm_m2": 0.323, "percent_of_channels_reflected": 89.1, "program's_estimate_of_the_k_sum's_error_in_the_conductance_percent": 0.9}}, "range_across_methods_as_percent_of_their_mean": 16.1, "resistivity_that_one_such_boundary_across_a_line_every_10_nm_would_add_uOhm_cm": {"r²SCAN": 245, "PBEsol": 214, "LAK": 252}, "copper_calculated_likewise": {"boundary": "Σ5 (210)[001] symmetric tilt boundary", "specific_resistance_fOhm_m2": {"r²SCAN": 0.142, "PBEsol": 0.14, "LAK": 0.146}, "this_boundary's_over_that": {"r²SCAN": 170, "PBEsol": 150, "LAK": 170}}, "the_boundary": {"about": "In r²SCAN, for the clean boundary in the periodic bicrystal. A bond joins unlike atoms within 2.7 Å. An atom is disturbed if its neighbours lie, as a root mean square, over a tenth of the shortest bond from their places in either grain.", "lattice_constants_A": [4.328, 4.328, 4.328], "energy_J_m2": 2.437, "excess_volume_A3_per_A2": 0.31, "repeat's_area_A2": 36.0, "the_boundary's_plane_is": "a mirror", "disturbed_atoms_per_nm2": 52.8, "net_bonds_missing_per_nm2": 13.9, "shortest_distances_A": {"bicrystal": {"C–C": 1.38, "C–Ti": 1.98, "Ti–Ti": 2.51}, "bulk": {"C–C": 3.06, "C–Ti": 2.16, "Ti–Ti": 3.06}}}, "its_electrons": {"method": "r²SCAN", "percent_reflected_at_0.15_eV_below_the_Fermi_level_at_it_and_0.15_eV_above": [95, 89, 83]}, "structure": {"repeat_in_the_plane_A": [[5.3002, 0.0, 0.0], [0.8834, 6.7852, 0.0]], "lower_crystal": {"fills_the_heights_below_A": 2.831, "vectors_A": [[-5.3002, 0.0, 0.0], [-0.8834, -6.7852, 0.0], [-0.8834, 2.8751, 0.5634]], "atoms_A": [["Ti", 3.092, 3.393, 6.07], ["C", 3.092, 6.153, 8.606]]}, "atoms_between_A": [["C", 4.857, 4.543, 2.97], ["Ti", 3.977, 2.588, 3.25], ["C", 3.093, 0.631, 3.529], ["Ti", 3.095, 5.46, 3.806], ["C", 2.21, 3.509, 4.095], ["Ti", 1.325, 1.554, 4.367], ["C", 1.328, 6.383, 4.663], ["Ti", 5.745, 4.427, 4.93], ["C", 4.86, 2.474, 5.216], ["Ti", 3.97, 0.517, 5.482], ["C", 3.976, 5.349, 5.802], ["Ti", 3.089, 3.397, 6.058], ["C", 2.212, 1.438, 6.346], ["Ti", 2.205, 6.262, 6.598], ["C", 1.322, 4.317, 6.919], ["Ti", 0.432, 2.376, 7.155], ["C", 4.863, 0.392, 7.487], ["Ti", 4.855, 5.217, 7.729], ["C", 3.989, 3.289, 8.054], ["Ti", 3.085, 1.323, 8.253], ["C", 3.089, 6.157, 8.663], ["Ti", 2.205, 4.228, 8.882], ["C", 1.308, 2.246, 9.126], ["Ti", 0.388, 0.267, 9.335], ["C", 5.735, 5.145, 9.866], ["Ti", 4.906, 3.186, 9.986], ["C", 4.001, 1.201, 10.303], ["Ti", 3.997, 6.064, 10.531], ["C", 3.078, 4.104, 10.845], ["Ti", 2.216, 2.116, 10.884], ["C", 3.174, 3.621, 12.141], ["C", 0.552, 2.931, 12.141], ["C", 1.562, 0.17, 12.141], ["Ti", 4.987, 1.124, 12.141], ["Ti", 1.377, 4.934, 12.141], ["Ti", 2.216, 2.116, 13.397], ["C", 3.078, 4.104, 13.437], ["Ti", 3.997, 6.064, 13.751], ["C", 4.001, 1.201, 13.979], ["Ti", 4.906, 3.186, 14.295], ["C", 5.735, 5.145, 14.416], ["Ti", 0.388, 0.267, 14.947], ["C", 1.308, 2.246, 15.156], ["Ti", 2.205, 4.228, 15.4], ["C", 3.089, 6.157, 15.619], ["Ti", 3.085, 1.323, 16.029], ["C", 3.989, 3.289, 16.228], ["Ti", 4.855, 5.217, 16.553], ["C", 4.863, 0.392, 16.795], ["Ti", 0.432, 2.376, 17.126], ["C", 1.322, 4.317, 17.363], ["Ti", 2.205, 6.262, 17.684], ["C", 2.212, 1.438, 17.935], ["Ti", 3.089, 3.397, 18.224], ["C", 3.976, 5.349, 18.48], ["Ti", 3.97, 0.517, 18.8], ["C", 4.86, 2.474, 19.066], ["Ti", 5.745, 4.427, 19.352], ["C", 1.328, 6.383, 19.618], ["Ti", 1.325, 1.554, 19.915], ["C", 2.21, 3.509, 20.186], ["Ti", 3.095, 5.46, 20.475], ["C", 3.093, 0.631, 20.752], ["Ti", 3.977, 2.588, 21.031], ["C", 4.857, 4.543, 21.312]], "upper_crystal": {"fills_the_heights_above_A": 21.451, "vectors_A": [[5.3002, 0.0, 0.0], [0.8834, 6.7852, 0.0], [0.8834, -2.8751, 0.5634]], "atoms_A": [["Ti", 3.092, 3.393, 18.211], ["C", 3.092, 0.633, 20.747]]}}, "run_times": ["r²SCAN relaxation between two leads, in our DFT code (115 atoms): 138 s on 32 vCPUs (AMD EPYC 9755).", "r²SCAN transmission in our DFT code (243 atoms): 351 s on one H100.", "PBEsol transmission in our DFT code (243 atoms): 329 s on one H100.", "LAK transmission in our DFT code (243 atoms): 451 s on one H100."]}